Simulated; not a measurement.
{"series": "on several surfaces: first Al(NMe₂)₃ monomer binds at X–H and loses NMe₂ as HNMe₂; and in this step H₂O replaces the grafted group's NMe₂ with OH, releasing HNMe₂", "what_changes": "the surface", "about": "These values are gathered from the members' own records, and the series may have further members that aren't given here. A pair of members is compared in the methods that have both. The methods disagree on it if two put it in opposite orders, each by more than any stated margin, and it's otherwise too close to tell if one is within that margin. Signs are counted likewise. A percentage is null where the mean size is within the margin. Agreement between methods doesn't show that they're right.", "quantities": [{"quantity": "the barrier from the lowest earlier minimum on the surface to the saddle, in eV", "methods_and_checks": [{"for": ["hydroxylated α-Al₂O₃(0001), with 15.3 bridging OH per nm²"], "about": "Plane-wave PAW DFT on slabs in VASP 6.6.1, with no zero-point terms. A learned potential proposed the structures, r²SCAN+rVV10 converged them, and any other method is a single point on those. This sort of step missed our check against measurements. Against 4 measured apparent activation energies, of silanes with silica's OH and of water with Al–CH₃, with zero-point terms added, r²SCAN+rVV10 was off by 0.27 eV on average (31% of their mean size), and too low in 2. On the same structures the error was 0.26 eV (30%) in HSE06-D3(BJ), 0.28 eV (33%) in rev-vdW-DF2, 0.48 eV (56%) in RPBE. Of 5 differences over 0.3 eV between those cases, r²SCAN+rVV10 had the right sign in 3, and was off by 0.45 eV (55%) on average. One reference was measured in supercritical CO₂, and one is our slope through two measured rates. No barrier of a metal precursor, or on a nitride, was checked. As a rough test of energies, one molecule's ligand exchanges in r²SCAN+rVV10 released this share of a whole cycle's measured heat, which includes the film's condensation: 72% for Al₂O₃. These checks, and any counts of repeated searches, are from calculations in our DFT code, another code. On our DFT code's structures for 81 cases, VASP's barriers and energies differed from that code's by a mean 0.016 eV in r²SCAN+rVV10 (1.4% of their mean size), by 0.009 eV or less in HSE06-D3(BJ) and RPBE (under 1%), and by 0.031 eV in rev-vdW-DF2 (3%). In the 38 quickest of 64 cases that were repeated whole, r²SCAN+rVV10's values differed by a median 0.013 eV (1%). But three of those searches ended with another path or site, and had values up to fourfold, or 1.5 eV, apart. RPBE has no dispersion term, so can put a state that dispersion binds, as it does a large adsorbed molecule, far too high. The methods' agreement is therefore also counted without it."}, {"for": ["α-cristobalite SiO₂(101) with 4.9 single silanols per nm²"], "about": "Plane-wave PAW DFT on slabs in VASP 6.6.1, with no zero-point terms. A learned potential proposed the structures, r²SCAN+rVV10 converged them, and any other method is a single point on those. This sort of step missed our check against measurements. Against 4 measured apparent activation energies, of silanes with silica's OH and of water with Al–CH₃, with zero-point terms added, r²SCAN+rVV10 was off by 0.27 eV on average (31% of their mean size), and too low in 2. On the same structures the error was 0.26 eV (30%) in HSE06-D3(BJ), 0.28 eV (33%) in rev-vdW-DF2, 0.48 eV (56%) in RPBE. Of 5 differences over 0.3 eV between those cases, r²SCAN+rVV10 had the right sign in 3, and was off by 0.45 eV (55%) on average. One reference was measured in supercritical CO₂, and one is our slope through two measured rates. No barrier of a metal precursor, or on a nitride, was checked. As a rough test of energies, one molecule's ligand exchanges in r²SCAN+rVV10 released this share of a whole cycle's measured heat, which includes the film's condensation: 72% for Al₂O₃. These checks, and any counts of repeated searches, are from calculations in our DFT code, another code. On our DFT code's structures for 81 cases, VASP's barriers and energies differed from that code's by a mean 0.016 eV in r²SCAN+rVV10 (1.4% of their mean size), by 0.009 eV or less in HSE06-D3(BJ) and RPBE (under 1%), and by 0.031 eV in rev-vdW-DF2 (3%). In the 38 quickest of 64 cases that were repeated whole, r²SCAN+rVV10's values differed by a median 0.013 eV (1%). But three of those searches ended with another path or site, and had values up to fourfold, or 1.5 eV, apart. RPBE has no dispersion term, so can put a state that dispersion binds, as it does a large adsorbed molecule, far too high. The methods' agreement is therefore also counted without it. A value “on a cluster” is a hybrid's on the slab, corrected to the named method on a cluster that is cut from it, and so isn't independent of that hybrid's."}], "members": [{"member": "hydroxylated α-Al₂O₃(0001), with 15.3 bridging OH per nm²", "note": "Its own record lists a doubt. Its barrier is out of a deeper well, in which a bond has already changed.", "r²SCAN+rVV10": 0.33, "HSE06-D3(BJ)": 0.4, "rev-vdW-DF2": 0.35, "RPBE": 0.53}, {"member": "α-cristobalite SiO₂(101) with 4.9 single silanols per nm²", "note": "Its own record lists a doubt.", "r²SCAN+rVV10": 0.01, "HSE06-D3(BJ)": 0.02, "rev-vdW-DF2": 0.01, "RPBE": 0.03, "ωB97M-V on a cluster": 0.05}], "agreement": {"margin": 0.03, "all methods but RPBE and ωB97M-V on a cluster": {"on_each_member's_sign": {"agree": 1, "disagree": 0, "too_close_to_tell": 1}, "on_each_pair's_order": {"agree": 1, "disagree": 0}}, "all methods": {"on_each_member's_sign": {"agree": 1, "disagree": 0, "too_close_to_tell": 1}, "on_each_pair's_order": {"agree": 1, "disagree": 0}}, "HSE06-D3(BJ) against r²SCAN+rVV10": {"on_each_member's_sign": {"agree": 1, "disagree": 0, "too_close_to_tell": 1}, "on_each_pair's_order": {"agree": 1, "disagree": 0}, "mean_difference": 0.04, "mean_absolute_difference_as_percent_of_the_mean_size": 23.5, "mean_absolute_difference_in_changes_between_members_as_percent_of_their_mean_size": 18.8}, "rev-vdW-DF2 against r²SCAN+rVV10": {"on_each_member's_sign": {"agree": 1, "disagree": 0, "too_close_to_tell": 1}, "on_each_pair's_order": {"agree": 1, "disagree": 0}, "mean_difference": 0.01, "mean_absolute_difference_as_percent_of_the_mean_size": 5.9, "mean_absolute_difference_in_changes_between_members_as_percent_of_their_mean_size": 6.2}, "RPBE against r²SCAN+rVV10": {"on_each_member's_sign": {"agree": 1, "disagree": 0, "too_close_to_tell": 1}, "on_each_pair's_order": {"agree": 1, "disagree": 0}, "mean_difference": 0.11, "mean_absolute_difference_as_percent_of_the_mean_size": 64.7, "mean_absolute_difference_in_changes_between_members_as_percent_of_their_mean_size": 56.3}}}, {"quantity": "the largest rise on the whole way from the reactants to the products, any desorption included, in eV", "methods_and_checks": [{"for": ["hydroxylated α-Al₂O₃(0001), with 15.3 bridging OH per nm²"], "about": "Plane-wave PAW DFT on slabs in VASP 6.6.1, with no zero-point terms. A learned potential proposed the structures, r²SCAN+rVV10 converged them, and any other method is a single point on those. This sort of step missed our check against measurements. Against 4 measured apparent activation energies, of silanes with silica's OH and of water with Al–CH₃, with zero-point terms added, r²SCAN+rVV10 was off by 0.27 eV on average (31% of their mean size), and too low in 2. On the same structures the error was 0.26 eV (30%) in HSE06-D3(BJ), 0.28 eV (33%) in rev-vdW-DF2, 0.48 eV (56%) in RPBE. Of 5 differences over 0.3 eV between those cases, r²SCAN+rVV10 had the right sign in 3, and was off by 0.45 eV (55%) on average. One reference was measured in supercritical CO₂, and one is our slope through two measured rates. No barrier of a metal precursor, or on a nitride, was checked. As a rough test of energies, one molecule's ligand exchanges in r²SCAN+rVV10 released this share of a whole cycle's measured heat, which includes the film's condensation: 72% for Al₂O₃. These checks, and any counts of repeated searches, are from calculations in our DFT code, another code. On our DFT code's structures for 81 cases, VASP's barriers and energies differed from that code's by a mean 0.016 eV in r²SCAN+rVV10 (1.4% of their mean size), by 0.009 eV or less in HSE06-D3(BJ) and RPBE (under 1%), and by 0.031 eV in rev-vdW-DF2 (3%). In the 38 quickest of 64 cases that were repeated whole, r²SCAN+rVV10's values differed by a median 0.013 eV (1%). But three of those searches ended with another path or site, and had values up to fourfold, or 1.5 eV, apart. RPBE has no dispersion term, so can put a state that dispersion binds, as it does a large adsorbed molecule, far too high. The methods' agreement is therefore also counted without it."}, {"for": ["α-cristobalite SiO₂(101) with 4.9 single silanols per nm²"], "about": "Plane-wave PAW DFT on slabs in VASP 6.6.1, with no zero-point terms. A learned potential proposed the structures, r²SCAN+rVV10 converged them, and any other method is a single point on those. This sort of step missed our check against measurements. Against 4 measured apparent activation energies, of silanes with silica's OH and of water with Al–CH₃, with zero-point terms added, r²SCAN+rVV10 was off by 0.27 eV on average (31% of their mean size), and too low in 2. On the same structures the error was 0.26 eV (30%) in HSE06-D3(BJ), 0.28 eV (33%) in rev-vdW-DF2, 0.48 eV (56%) in RPBE. Of 5 differences over 0.3 eV between those cases, r²SCAN+rVV10 had the right sign in 3, and was off by 0.45 eV (55%) on average. One reference was measured in supercritical CO₂, and one is our slope through two measured rates. No barrier of a metal precursor, or on a nitride, was checked. As a rough test of energies, one molecule's ligand exchanges in r²SCAN+rVV10 released this share of a whole cycle's measured heat, which includes the film's condensation: 72% for Al₂O₃. These checks, and any counts of repeated searches, are from calculations in our DFT code, another code. On our DFT code's structures for 81 cases, VASP's barriers and energies differed from that code's by a mean 0.016 eV in r²SCAN+rVV10 (1.4% of their mean size), by 0.009 eV or less in HSE06-D3(BJ) and RPBE (under 1%), and by 0.031 eV in rev-vdW-DF2 (3%). In the 38 quickest of 64 cases that were repeated whole, r²SCAN+rVV10's values differed by a median 0.013 eV (1%). But three of those searches ended with another path or site, and had values up to fourfold, or 1.5 eV, apart. RPBE has no dispersion term, so can put a state that dispersion binds, as it does a large adsorbed molecule, far too high. The methods' agreement is therefore also counted without it. A value “on a cluster” is a hybrid's on the slab, corrected to the named method on a cluster that is cut from it, and so isn't independent of that hybrid's."}], "members": [{"member": "hydroxylated α-Al₂O₃(0001), with 15.3 bridging OH per nm²", "note": "Its own record lists a doubt. Its barrier is out of a deeper well, in which a bond has already changed.", "r²SCAN+rVV10": 0.85, "HSE06-D3(BJ)": 0.72, "rev-vdW-DF2": 0.74, "RPBE": 0.53}, {"member": "α-cristobalite SiO₂(101) with 4.9 single silanols per nm²", "note": "Its own record lists a doubt.", "r²SCAN+rVV10": 0.01, "HSE06-D3(BJ)": 0.02, "rev-vdW-DF2": 0.01, "RPBE": 0.03, "ωB97M-V on a cluster": 0.05}], "agreement": {"margin": 0.03, "all methods but RPBE and ωB97M-V on a cluster": {"on_each_member's_sign": {"agree": 1, "disagree": 0, "too_close_to_tell": 1}, "on_each_pair's_order": {"agree": 1, "disagree": 0}}, "all methods": {"on_each_member's_sign": {"agree": 1, "disagree": 0, "too_close_to_tell": 1}, "on_each_pair's_order": {"agree": 1, "disagree": 0}}, "HSE06-D3(BJ) against r²SCAN+rVV10": {"on_each_member's_sign": {"agree": 1, "disagree": 0, "too_close_to_tell": 1}, "on_each_pair's_order": {"agree": 1, "disagree": 0}, "mean_difference": -0.06, "mean_absolute_difference_as_percent_of_the_mean_size": 16.3, "mean_absolute_difference_in_changes_between_members_as_percent_of_their_mean_size": 16.7}, "rev-vdW-DF2 against r²SCAN+rVV10": {"on_each_member's_sign": {"agree": 1, "disagree": 0, "too_close_to_tell": 1}, "on_each_pair's_order": {"agree": 1, "disagree": 0}, "mean_difference": -0.055, "mean_absolute_difference_as_percent_of_the_mean_size": 12.8, "mean_absolute_difference_in_changes_between_members_as_percent_of_their_mean_size": 13.1}, "RPBE against r²SCAN+rVV10": {"on_each_member's_sign": {"agree": 1, "disagree": 0, "too_close_to_tell": 1}, "on_each_pair's_order": {"agree": 1, "disagree": 0}, "mean_difference": -0.15, "mean_absolute_difference_as_percent_of_the_mean_size": 39.5, "mean_absolute_difference_in_changes_between_members_as_percent_of_their_mean_size": 40.5}}}, {"quantity": "the saddle's energy from the gas, in eV", "methods_and_checks": [{"for": ["hydroxylated α-Al₂O₃(0001), with 15.3 bridging OH per nm²"], "about": "Plane-wave PAW DFT on slabs in VASP 6.6.1, with no zero-point terms. A learned potential proposed the structures, r²SCAN+rVV10 converged them, and any other method is a single point on those. This sort of step missed our check against measurements. Against 4 measured apparent activation energies, of silanes with silica's OH and of water with Al–CH₃, with zero-point terms added, r²SCAN+rVV10 was off by 0.27 eV on average (31% of their mean size), and too low in 2. On the same structures the error was 0.26 eV (30%) in HSE06-D3(BJ), 0.28 eV (33%) in rev-vdW-DF2, 0.48 eV (56%) in RPBE. Of 5 differences over 0.3 eV between those cases, r²SCAN+rVV10 had the right sign in 3, and was off by 0.45 eV (55%) on average. One reference was measured in supercritical CO₂, and one is our slope through two measured rates. No barrier of a metal precursor, or on a nitride, was checked. As a rough test of energies, one molecule's ligand exchanges in r²SCAN+rVV10 released this share of a whole cycle's measured heat, which includes the film's condensation: 72% for Al₂O₃. These checks, and any counts of repeated searches, are from calculations in our DFT code, another code. On our DFT code's structures for 81 cases, VASP's barriers and energies differed from that code's by a mean 0.016 eV in r²SCAN+rVV10 (1.4% of their mean size), by 0.009 eV or less in HSE06-D3(BJ) and RPBE (under 1%), and by 0.031 eV in rev-vdW-DF2 (3%). In the 38 quickest of 64 cases that were repeated whole, r²SCAN+rVV10's values differed by a median 0.013 eV (1%). But three of those searches ended with another path or site, and had values up to fourfold, or 1.5 eV, apart. RPBE has no dispersion term, so can put a state that dispersion binds, as it does a large adsorbed molecule, far too high. The methods' agreement is therefore also counted without it."}, {"for": ["α-cristobalite SiO₂(101) with 4.9 single silanols per nm²"], "about": "Plane-wave PAW DFT on slabs in VASP 6.6.1, with no zero-point terms. A learned potential proposed the structures, r²SCAN+rVV10 converged them, and any other method is a single point on those. This sort of step missed our check against measurements. Against 4 measured apparent activation energies, of silanes with silica's OH and of water with Al–CH₃, with zero-point terms added, r²SCAN+rVV10 was off by 0.27 eV on average (31% of their mean size), and too low in 2. On the same structures the error was 0.26 eV (30%) in HSE06-D3(BJ), 0.28 eV (33%) in rev-vdW-DF2, 0.48 eV (56%) in RPBE. Of 5 differences over 0.3 eV between those cases, r²SCAN+rVV10 had the right sign in 3, and was off by 0.45 eV (55%) on average. One reference was measured in supercritical CO₂, and one is our slope through two measured rates. No barrier of a metal precursor, or on a nitride, was checked. As a rough test of energies, one molecule's ligand exchanges in r²SCAN+rVV10 released this share of a whole cycle's measured heat, which includes the film's condensation: 72% for Al₂O₃. These checks, and any counts of repeated searches, are from calculations in our DFT code, another code. On our DFT code's structures for 81 cases, VASP's barriers and energies differed from that code's by a mean 0.016 eV in r²SCAN+rVV10 (1.4% of their mean size), by 0.009 eV or less in HSE06-D3(BJ) and RPBE (under 1%), and by 0.031 eV in rev-vdW-DF2 (3%). In the 38 quickest of 64 cases that were repeated whole, r²SCAN+rVV10's values differed by a median 0.013 eV (1%). But three of those searches ended with another path or site, and had values up to fourfold, or 1.5 eV, apart. RPBE has no dispersion term, so can put a state that dispersion binds, as it does a large adsorbed molecule, far too high. The methods' agreement is therefore also counted without it. A value “on a cluster” is a hybrid's on the slab, corrected to the named method on a cluster that is cut from it, and so isn't independent of that hybrid's."}], "members": [{"member": "hydroxylated α-Al₂O₃(0001), with 15.3 bridging OH per nm²", "note": "Its own record lists a doubt. Its barrier is out of a deeper well, in which a bond has already changed.", "r²SCAN+rVV10": -0.41, "HSE06-D3(BJ)": -0.32, "rev-vdW-DF2": -0.4, "RPBE": 0.1}, {"member": "α-cristobalite SiO₂(101) with 4.9 single silanols per nm²", "note": "Its own record lists a doubt.", "r²SCAN+rVV10": -0.85, "HSE06-D3(BJ)": -0.78, "rev-vdW-DF2": -0.75, "RPBE": -0.39, "ωB97M-V on a cluster": -0.68}], "agreement": {"margin": 0.03, "all methods but RPBE and ωB97M-V on a cluster": {"on_each_member's_sign": {"agree": 2, "disagree": 0}, "on_each_pair's_order": {"agree": 1, "disagree": 0}}, "all methods": {"on_each_member's_sign": {"agree": 1, "disagree": 1}, "on_each_pair's_order": {"agree": 1, "disagree": 0}}, "HSE06-D3(BJ) against r²SCAN+rVV10": {"on_each_member's_sign": {"agree": 2, "disagree": 0}, "on_each_pair's_order": {"agree": 1, "disagree": 0}, "mean_difference": 0.08, "mean_absolute_difference_as_percent_of_the_mean_size": 12.7, "mean_absolute_difference_in_changes_between_members_as_percent_of_their_mean_size": 4.5}, "rev-vdW-DF2 against r²SCAN+rVV10": {"on_each_member's_sign": {"agree": 2, "disagree": 0}, "on_each_pair's_order": {"agree": 1, "disagree": 0}, "mean_difference": 0.055, "mean_absolute_difference_as_percent_of_the_mean_size": 8.7, "mean_absolute_difference_in_changes_between_members_as_percent_of_their_mean_size": 20.5}, "RPBE against r²SCAN+rVV10": {"on_each_member's_sign": {"agree": 1, "disagree": 1}, "on_each_pair's_order": {"agree": 1, "disagree": 0}, "mean_difference": 0.485, "mean_absolute_difference_as_percent_of_the_mean_size": 77.0, "mean_absolute_difference_in_changes_between_members_as_percent_of_their_mean_size": 11.4}}}, {"quantity": "the adsorption energy, in eV", "methods_and_checks": [{"for": ["hydroxylated α-Al₂O₃(0001), with 15.3 bridging OH per nm²"], "about": "Plane-wave PAW DFT on slabs in VASP 6.6.1, with no zero-point terms. A learned potential proposed the structures, r²SCAN+rVV10 converged them, and any other method is a single point on those. This sort of step missed our check against measurements. Against 4 measured apparent activation energies, of silanes with silica's OH and of water with Al–CH₃, with zero-point terms added, r²SCAN+rVV10 was off by 0.27 eV on average (31% of their mean size), and too low in 2. On the same structures the error was 0.26 eV (30%) in HSE06-D3(BJ), 0.28 eV (33%) in rev-vdW-DF2, 0.48 eV (56%) in RPBE. Of 5 differences over 0.3 eV between those cases, r²SCAN+rVV10 had the right sign in 3, and was off by 0.45 eV (55%) on average. One reference was measured in supercritical CO₂, and one is our slope through two measured rates. No barrier of a metal precursor, or on a nitride, was checked. As a rough test of energies, one molecule's ligand exchanges in r²SCAN+rVV10 released this share of a whole cycle's measured heat, which includes the film's condensation: 72% for Al₂O₃. These checks, and any counts of repeated searches, are from calculations in our DFT code, another code. On our DFT code's structures for 81 cases, VASP's barriers and energies differed from that code's by a mean 0.016 eV in r²SCAN+rVV10 (1.4% of their mean size), by 0.009 eV or less in HSE06-D3(BJ) and RPBE (under 1%), and by 0.031 eV in rev-vdW-DF2 (3%). In the 38 quickest of 64 cases that were repeated whole, r²SCAN+rVV10's values differed by a median 0.013 eV (1%). But three of those searches ended with another path or site, and had values up to fourfold, or 1.5 eV, apart. RPBE has no dispersion term, so can put a state that dispersion binds, as it does a large adsorbed molecule, far too high. The methods' agreement is therefore also counted without it."}, {"for": ["α-cristobalite SiO₂(101) with 4.9 single silanols per nm²"], "about": "Plane-wave PAW DFT on slabs in VASP 6.6.1, with no zero-point terms. A learned potential proposed the structures, r²SCAN+rVV10 converged them, and any other method is a single point on those. This sort of step missed our check against measurements. Against 4 measured apparent activation energies, of silanes with silica's OH and of water with Al–CH₃, with zero-point terms added, r²SCAN+rVV10 was off by 0.27 eV on average (31% of their mean size), and too low in 2. On the same structures the error was 0.26 eV (30%) in HSE06-D3(BJ), 0.28 eV (33%) in rev-vdW-DF2, 0.48 eV (56%) in RPBE. Of 5 differences over 0.3 eV between those cases, r²SCAN+rVV10 had the right sign in 3, and was off by 0.45 eV (55%) on average. One reference was measured in supercritical CO₂, and one is our slope through two measured rates. No barrier of a metal precursor, or on a nitride, was checked. As a rough test of energies, one molecule's ligand exchanges in r²SCAN+rVV10 released this share of a whole cycle's measured heat, which includes the film's condensation: 72% for Al₂O₃. These checks, and any counts of repeated searches, are from calculations in our DFT code, another code. On our DFT code's structures for 81 cases, VASP's barriers and energies differed from that code's by a mean 0.016 eV in r²SCAN+rVV10 (1.4% of their mean size), by 0.009 eV or less in HSE06-D3(BJ) and RPBE (under 1%), and by 0.031 eV in rev-vdW-DF2 (3%). In the 38 quickest of 64 cases that were repeated whole, r²SCAN+rVV10's values differed by a median 0.013 eV (1%). But three of those searches ended with another path or site, and had values up to fourfold, or 1.5 eV, apart. RPBE has no dispersion term, so can put a state that dispersion binds, as it does a large adsorbed molecule, far too high. The methods' agreement is therefore also counted without it. A value “on a cluster” is a hybrid's on the slab, corrected to the named method on a cluster that is cut from it, and so isn't independent of that hybrid's."}], "members": [{"member": "hydroxylated α-Al₂O₃(0001), with 15.3 bridging OH per nm²", "note": "Its own record lists a doubt. Its barrier is out of a deeper well, in which a bond has already changed.", "r²SCAN+rVV10": -0.69, "HSE06-D3(BJ)": -0.64, "rev-vdW-DF2": -0.65, "RPBE": -0.25}, {"member": "α-cristobalite SiO₂(101) with 4.9 single silanols per nm²", "note": "Its own record lists a doubt. In its adsorbed state a bond of the surface's own has already changed.", "r²SCAN+rVV10": -0.86, "HSE06-D3(BJ)": -0.8, "rev-vdW-DF2": -0.77, "RPBE": -0.42, "ωB97M-V on a cluster": -0.74}], "agreement": {"margin": 0.03, "all methods but RPBE and ωB97M-V on a cluster": {"on_each_member's_sign": {"agree": 2, "disagree": 0}, "on_each_pair's_order": {"agree": 1, "disagree": 0}}, "all methods": {"on_each_member's_sign": {"agree": 2, "disagree": 0}, "on_each_pair's_order": {"agree": 1, "disagree": 0}}, "HSE06-D3(BJ) against r²SCAN+rVV10": {"on_each_member's_sign": {"agree": 2, "disagree": 0}, "on_each_pair's_order": {"agree": 1, "disagree": 0}, "mean_difference": 0.055, "mean_absolute_difference_as_percent_of_the_mean_size": 7.1, "mean_absolute_difference_in_changes_between_members_as_percent_of_their_mean_size": 5.9}, "rev-vdW-DF2 against r²SCAN+rVV10": {"on_each_member's_sign": {"agree": 2, "disagree": 0}, "on_each_pair's_order": {"agree": 1, "disagree": 0}, "mean_difference": 0.065, "mean_absolute_difference_as_percent_of_the_mean_size": 8.4, "mean_absolute_difference_in_changes_between_members_as_percent_of_their_mean_size": 29.4}, "RPBE against r²SCAN+rVV10": {"on_each_member's_sign": {"agree": 2, "disagree": 0}, "on_each_pair's_order": {"agree": 1, "disagree": 0}, "mean_difference": 0.44, "mean_absolute_difference_as_percent_of_the_mean_size": 56.8, "mean_absolute_difference_in_changes_between_members_as_percent_of_their_mean_size": 0.0}}}, {"quantity": "the reaction energy, in eV", "methods_and_checks": [{"for": ["hydroxylated α-Al₂O₃(0001), with 15.3 bridging OH per nm²"], "about": "Plane-wave PAW DFT on slabs in VASP 6.6.1, with no zero-point terms. A learned potential proposed the structures, r²SCAN+rVV10 converged them, and any other method is a single point on those. This sort of step missed our check against measurements. Against 4 measured apparent activation energies, of silanes with silica's OH and of water with Al–CH₃, with zero-point terms added, r²SCAN+rVV10 was off by 0.27 eV on average (31% of their mean size), and too low in 2. On the same structures the error was 0.26 eV (30%) in HSE06-D3(BJ), 0.28 eV (33%) in rev-vdW-DF2, 0.48 eV (56%) in RPBE. Of 5 differences over 0.3 eV between those cases, r²SCAN+rVV10 had the right sign in 3, and was off by 0.45 eV (55%) on average. One reference was measured in supercritical CO₂, and one is our slope through two measured rates. No barrier of a metal precursor, or on a nitride, was checked. As a rough test of energies, one molecule's ligand exchanges in r²SCAN+rVV10 released this share of a whole cycle's measured heat, which includes the film's condensation: 72% for Al₂O₃. These checks, and any counts of repeated searches, are from calculations in our DFT code, another code. On our DFT code's structures for 81 cases, VASP's barriers and energies differed from that code's by a mean 0.016 eV in r²SCAN+rVV10 (1.4% of their mean size), by 0.009 eV or less in HSE06-D3(BJ) and RPBE (under 1%), and by 0.031 eV in rev-vdW-DF2 (3%). In the 38 quickest of 64 cases that were repeated whole, r²SCAN+rVV10's values differed by a median 0.013 eV (1%). But three of those searches ended with another path or site, and had values up to fourfold, or 1.5 eV, apart. RPBE has no dispersion term, so can put a state that dispersion binds, as it does a large adsorbed molecule, far too high. The methods' agreement is therefore also counted without it."}, {"for": ["α-cristobalite SiO₂(101) with 4.9 single silanols per nm²"], "about": "Plane-wave PAW DFT on slabs in VASP 6.6.1, with no zero-point terms. A learned potential proposed the structures, r²SCAN+rVV10 converged them, and any other method is a single point on those. This sort of step missed our check against measurements. Against 4 measured apparent activation energies, of silanes with silica's OH and of water with Al–CH₃, with zero-point terms added, r²SCAN+rVV10 was off by 0.27 eV on average (31% of their mean size), and too low in 2. On the same structures the error was 0.26 eV (30%) in HSE06-D3(BJ), 0.28 eV (33%) in rev-vdW-DF2, 0.48 eV (56%) in RPBE. Of 5 differences over 0.3 eV between those cases, r²SCAN+rVV10 had the right sign in 3, and was off by 0.45 eV (55%) on average. One reference was measured in supercritical CO₂, and one is our slope through two measured rates. No barrier of a metal precursor, or on a nitride, was checked. As a rough test of energies, one molecule's ligand exchanges in r²SCAN+rVV10 released this share of a whole cycle's measured heat, which includes the film's condensation: 72% for Al₂O₃. These checks, and any counts of repeated searches, are from calculations in our DFT code, another code. On our DFT code's structures for 81 cases, VASP's barriers and energies differed from that code's by a mean 0.016 eV in r²SCAN+rVV10 (1.4% of their mean size), by 0.009 eV or less in HSE06-D3(BJ) and RPBE (under 1%), and by 0.031 eV in rev-vdW-DF2 (3%). In the 38 quickest of 64 cases that were repeated whole, r²SCAN+rVV10's values differed by a median 0.013 eV (1%). But three of those searches ended with another path or site, and had values up to fourfold, or 1.5 eV, apart. RPBE has no dispersion term, so can put a state that dispersion binds, as it does a large adsorbed molecule, far too high. The methods' agreement is therefore also counted without it. A value “on a cluster” is a hybrid's on the slab, corrected to the named method on a cluster that is cut from it, and so isn't independent of that hybrid's."}], "members": [{"member": "hydroxylated α-Al₂O₃(0001), with 15.3 bridging OH per nm²", "note": "Its own record lists a doubt. In RPBE another of its products lies lower. Its barrier is out of a deeper well, in which a bond has already changed.", "r²SCAN+rVV10": -0.72, "HSE06-D3(BJ)": -0.54, "rev-vdW-DF2": -0.6, "RPBE": -0.81}, {"member": "α-cristobalite SiO₂(101) with 4.9 single silanols per nm²", "note": "Its own record lists a doubt.", "r²SCAN+rVV10": -0.61, "HSE06-D3(BJ)": -0.55, "rev-vdW-DF2": -0.55, "RPBE": -0.85}], "agreement": {"margin": 0.03, "all methods but RPBE": {"on_each_member's_sign": {"agree": 2, "disagree": 0}, "on_each_pair's_order": {"agree": 0, "disagree": 0, "too_close_to_tell": 1}}, "all methods": {"on_each_member's_sign": {"agree": 2, "disagree": 0}, "on_each_pair's_order": {"agree": 0, "disagree": 1}}, "HSE06-D3(BJ) against r²SCAN+rVV10": {"on_each_member's_sign": {"agree": 2, "disagree": 0}, "on_each_pair's_order": {"agree": 0, "disagree": 0, "too_close_to_tell": 1}, "mean_difference": 0.12, "mean_absolute_difference_as_percent_of_the_mean_size": 18.0, "mean_absolute_difference_in_changes_between_members_as_percent_of_their_mean_size": 109.1}, "rev-vdW-DF2 against r²SCAN+rVV10": {"on_each_member's_sign": {"agree": 2, "disagree": 0}, "on_each_pair's_order": {"agree": 1, "disagree": 0}, "mean_difference": 0.09, "mean_absolute_difference_as_percent_of_the_mean_size": 13.5, "mean_absolute_difference_in_changes_between_members_as_percent_of_their_mean_size": 54.5}, "RPBE against r²SCAN+rVV10": {"on_each_member's_sign": {"agree": 2, "disagree": 0}, "on_each_pair's_order": {"agree": 0, "disagree": 1}, "mean_difference": -0.165, "mean_absolute_difference_as_percent_of_the_mean_size": 24.8, "mean_absolute_difference_in_changes_between_members_as_percent_of_their_mean_size": 136.4}}}]}